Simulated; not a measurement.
{"formula": "NaGeOsO5", "space_group": "C2/c", "property": "effective masses", "method": {"name": "r²SCAN without spin–orbit coupling or phonons, as the bare bands' conductivity masses, averaged over each edge's carriers at 300 K", "program": "The DFT code and BoltzTraP2 26.3.1", "known_error": "We have no test on magnets, whose masses depend strongly on the functional."}, "notes": ["A carrier's mass is the harmonic mean over directions.", "The distance to the next band is the least at one k-point, among the states within 0.1 eV of the edge.", "Spin–orbit coupling on its heavy atoms can change the masses markedly.", "The moments are held in their order, which a real crystal may have lost at 300 K. Another order, even of nearly the same energy, can halve or double a heavy mass.", "The remaining notes are on the crystal's structure and ground state.", "With spin–orbit coupling a gap in r²SCAN is usually too narrow, so it needn't be nearer the real one than the gap without.", "The magnetic orders were compared without spin–orbit coupling, which is strong on Os, and can change which is lowest.", "r²SCAN can choose the wrong magnetic order, or give one to a crystal that really has none."], "caution": "Some of these results are doubtful; see the notes after them.", "values": {"electron_mass_mₑ": 1.7, "electron_masses_by_direction_mₑ": {"at 2° from c": 0.7, "along b": 5.2, "at 2° from the normal to the bc plane": 9.7}, "electron_density_of_states_mass_mₑ": 2.6, "effective_density_of_conduction_states_at_300_K_per_cm3": 1e+20, "distance_to_the_next_conduction_band_of_its_spin_eV": 0.0, "hole_mass_mₑ": 1.1, "hole_masses_by_direction_mₑ": {"at 2° from c": 0.39, "at 2° from the normal to the bc plane": 7.6, "along b": 30}, "hole_density_of_states_mass_mₑ": 5.1, "effective_density_of_valence_states_at_300_K_per_cm3": 2.9e+20, "distance_to_the_next_valence_band_of_its_spin_eV": 0.0}, "structure": {"cell": {"a": 6.694, "b": 8.849, "c": 7.222, "beta": 114.99}, "sites": [["Na", "4e", 0, 0.3298, 0.25], ["Ge", "4e", 0, 0.6879, 0.25], ["Os", "4a", 0, 0, 0], ["O", "4e", 0, 0.0616, 0.25], ["O", "8f", 0.109, 0.2035, 0.6109], ["O", "8f", 0.1939, 0.4358, 0.9231]], "relaxed_in": "r²SCAN", "starting_structure": "a calculated one from the Alexandria database"}, "ground_state": {"method": "r²SCAN", "program": "dft", "energy_above_hull_meV_per_atom": 0, "magnetic_order": "antiferromagnetic"}, "notes_on_the_results": {"notes": ["Two bands of one spin meet at the valence top, to within 5 meV.", "The gap of these bands, 1.10 eV, is well under HSE06's, 2.33, so their edges may be other states than the real ones, or have other shapes.", "The magnetic cell is twice as large as the crystal's primitive cell. That folds the bands, so the next band can be the same one, brought from another wavevector.", "The remaining notes are on the crystal's structure and ground state.", "The ground state's band edges weren't searched for again with spin–orbit coupling, so its gap with that may be too wide.", "Without a U, the gap in r²SCAN of a compound with moments on an open d shell can be several times too narrow."]}, "run_times": {"this_property": ["r²SCAN single point with band energies, 6 runs (32 atoms, 120 k-points, spin-polarised): from 31 s (bands at 252 k-points) to 1.9 min (bands at 277 k-points) on 16 vCPUs, summing to 6.5 min.", "BoltzTraP2, band interpolation and Boltzmann transport (32 atoms, 20 bands, 577 irreducible k-points): 24 s on 4 vCPUs (AMD EPYC).", "Together these used 1.8 vCPU-hours."]}}